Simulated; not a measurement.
{"formula": "SrCa3(CO3)4", "space_group": "R32", "property": "elastic stiffness", "method": {"name": "r²SCAN, from the stresses under small strains with the atoms relaxed, at 0 K", "program": "dft", "known_error": "In our tests of r²SCAN on semiconductors and insulators without moments, the bulk modulus was typically 6% from the measured one (167 crystals), and the shear modulus 4%, mostly too high (57)."}, "notes": ["The remaining notes are on the crystal's structure and ground state.", "The gap in r²SCAN is typically 20 to 30% too narrow, by our tests."], "caution": "Some of these results are doubtful; see the notes after them.", "values": {"bulk_modulus_GPa": null, "shear_modulus_GPa": null, "young_modulus_GPa": null, "poisson_ratio": null, "elastically_stable": null, "elastic_constants_GPa": null, "density_g_per_cm3": 2.86}, "structure": {"cell": {"a": 10.159, "c": 8.736}, "sites": [["Sr", "3a", 0, 0, 0], ["Ca", "9d", 0.5324, 0, 0], ["C", "3b", 0, 0, 0.5], ["C", "9e", 0.466, 0, 0.5], ["O", "9e", 0.5929, 0, 0.5], ["O", "9e", 0.8735, 0, 0.5], ["O", "18f", 0.0072, 0.2064, 0.8262]], "relaxed_in": "r²SCAN", "starting_structure": "a calculated one from the Alexandria database"}, "ground_state": {"method": "r²SCAN", "program": "dft", "energy_above_hull_meV_per_atom": 19, "magnetic_order": "none"}, "notes_on_the_results": {"notes": ["A strain of about 1% moves atoms by up to 0.33 Å, too far for the stresses to be taken as linear in it, so there are no reliable elastic constants. The crystal is very soft along that motion, or unstable. Atoms of the site O3, counting that element's sites in the structure's order, move furthest, one of them roughly along [120], under the strain ε₁ = −0.2%, ε₂ = −0.8%, ε₆ = −0.9% (x along a and y in the plane of a and b).", "A linear fit to the stresses all the same gives, in GPa, C₁₁ = 60.4, C₁₂ = 92.3, C₁₃ = 21.5, C₃₃ = 50.4, C₄₄ = 4.6, C₁₄ = 52.0 (atoms relaxed under strains of about 1%, x along a and y in the plane of a and b). By those the crystal would be mechanically unstable, but such a fit can't show that it is. These numbers may be far off, and don't count as results."]}, "run_times": {"this_property": ["r²SCAN relaxation in a fixed cell for the elastic constants, 4 runs (20 atoms, 100 k-points): from 37 s (8 steps) to 51 s (9 steps) on 16 vCPUs (AMD EPYC), summing to 2.8 min."]}}